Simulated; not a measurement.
{"formula": "MgIn2SnO6", "space_group": "R3", "property": "shifts of the vibrations at Γ with pressure", "method": {"name": "harmonic modes at Γ, from force constants by perturbation theory in r²SCAN, in cells with 2% less and more volume, with the shape and atoms relaxed", "program": "The DFT code, with our own scripts for the modes and their slopes", "known_error": "In our tests on 14 insulators without moments, half of 62 measured slopes, all under 10 cm⁻¹ per GPa, were met within 0.4, and nine in ten within 1.1."}, "notes": ["A Grüneisen parameter is −d ln ν/d ln V, and a slope is that times the frequency over the bulk modulus, both at zero pressure and 0 K.", "In our tests, two codes' Grüneisen parameters differed by up to 0.15 for lines above 170 cm⁻¹, and mostly by up to 0.4 for those from 90 to 150, and none under 90 was compared. For a line near 90 cm⁻¹ that pressure softens fast, they were −5.9 and −4.4.", "Polar modes are taken at their transverse frequencies.", "The values leave out spin–orbit coupling.", "The remaining notes are on the crystal's structure and ground state.", "The gap in r²SCAN is typically 20 to 30% too narrow, by our tests."], "structure": {"cell": {"a": 5.382, "c": 14.298}, "sites": [["Mg", "3a", 0, 0, 0], ["In", "3a", 0, 0, 0.2148], ["In", "3a", 0, 0, 0.7151], ["Sn", "3a", 0, 0, 0.5041], ["O", "9b", 0.0169, 0.7134, 0.6021], ["O", "9b", 0.0214, 0.3772, 0.7702]], "relaxed_in": "r²SCAN", "starting_structure": "a calculated one from the Alexandria database"}, "values": {"highest_mode_slope_cm-1_per_GPa": 5.4, "highest_mode_gruneisen_parameter": 1.38, "least_gruneisen_parameter_of_modes_from_50_cm-1": 0.67, "modes": [{"frequency_cm-1": 139, "symmetry": "A", "allowed_in": "Raman and infrared", "gruneisen_parameter": 1.1, "slope_cm-1_per_GPa": 0.9, "kinetic_energy_and_motion": "In 74%, Sn 21%"}, {"frequency_cm-1": 176, "symmetry": "E", "allowed_in": "Raman and infrared", "gruneisen_parameter": 1.18, "slope_cm-1_per_GPa": 1.3, "kinetic_energy_and_motion": "In 83%"}, {"frequency_cm-1": 199, "symmetry": "A", "allowed_in": "Raman and infrared", "gruneisen_parameter": 0.67, "slope_cm-1_per_GPa": 0.8, "kinetic_energy_and_motion": "In 58%, Sn 18%"}, {"frequency_cm-1": 217, "symmetry": "E", "allowed_in": "Raman and infrared", "gruneisen_parameter": 0.76, "slope_cm-1_per_GPa": 1.0, "kinetic_energy_and_motion": "In 48%, Sn 39%"}, {"frequency_cm-1": 275, "symmetry": "E", "allowed_in": "Raman and infrared", "gruneisen_parameter": 1.03, "slope_cm-1_per_GPa": 1.8, "kinetic_energy_and_motion": "O 90%"}, {"frequency_cm-1": 291, "symmetry": "A", "allowed_in": "Raman and infrared", "gruneisen_parameter": 1.64, "slope_cm-1_per_GPa": 3.0, "kinetic_energy_and_motion": "O 63%, Mg 28%"}, {"frequency_cm-1": 305, "symmetry": "E", "allowed_in": "Raman and infrared", "gruneisen_parameter": 0.98, "slope_cm-1_per_GPa": 1.9, "kinetic_energy_and_motion": "O 56%, Mg 29%"}, {"frequency_cm-1": 322, "symmetry": "A", "allowed_in": "Raman and infrared", "gruneisen_parameter": 1.36, "slope_cm-1_per_GPa": 2.7, "kinetic_energy_and_motion": "Mg 53%, Sn 22%"}, {"frequency_cm-1": 326, "symmetry": "E", "allowed_in": "Raman and infrared", "gruneisen_parameter": 1.6, "slope_cm-1_per_GPa": 3.2, "kinetic_energy_and_motion": "O 50%, Mg 45%"}, {"frequency_cm-1": 396, "symmetry": "A", "allowed_in": "Raman and infrared", "gruneisen_parameter": 0.97, "slope_cm-1_per_GPa": 2.4, "kinetic_energy_and_motion": "O 99%"}, {"frequency_cm-1": 406, "symmetry": "E", "allowed_in": "Raman and infrared", "gruneisen_parameter": 1.79, "slope_cm-1_per_GPa": 4.5, "kinetic_energy_and_motion": "O 89%"}, {"frequency_cm-1": 458, "symmetry": "E", "allowed_in": "Raman and infrared", "gruneisen_parameter": 1.99, "slope_cm-1_per_GPa": 5.7, "kinetic_energy_and_motion": "O 87%; stretches Sn–O and Mg–O"}, {"frequency_cm-1": 471, "symmetry": "A", "allowed_in": "Raman and infrared", "gruneisen_parameter": 1.66, "slope_cm-1_per_GPa": 4.9, "kinetic_energy_and_motion": "O 97%"}, {"frequency_cm-1": 508, "symmetry": "E", "allowed_in": "Raman and infrared", "gruneisen_parameter": 1.45, "slope_cm-1_per_GPa": 4.6, "kinetic_energy_and_motion": "O 97%"}, {"frequency_cm-1": 523, "symmetry": "A", "allowed_in": "Raman and infrared", "gruneisen_parameter": 1.58, "slope_cm-1_per_GPa": 5.1, "kinetic_energy_and_motion": "O 96%; stretches Sn–O and Mg–O"}, {"frequency_cm-1": 581, "symmetry": "A", "allowed_in": "Raman and infrared", "gruneisen_parameter": 1.05, "slope_cm-1_per_GPa": 3.8, "kinetic_energy_and_motion": "O 99%"}, {"frequency_cm-1": 609, "symmetry": "E", "allowed_in": "Raman and infrared", "gruneisen_parameter": 1.55, "slope_cm-1_per_GPa": 5.8, "kinetic_energy_and_motion": "O 97%; stretches Sn–O"}, {"frequency_cm-1": 636, "symmetry": "A", "allowed_in": "Raman and infrared", "gruneisen_parameter": 1.38, "slope_cm-1_per_GPa": 5.4, "kinetic_energy_and_motion": "O 99%; stretches Sn–O"}], "bulk_modulus_GPa": 161, "percent_change_of_axes_for_1_percent_of_volume": {"a": 0.27, "c": 0.46}}, "ground_state": {"method": "r²SCAN", "program": "dft", "energy_above_hull_meV_per_atom": 19, "magnetic_order": "none"}, "notes_on_the_results": {"notes": ["A separate calculation of its harmonic spectrum, by frozen waves, found no imaginary mode at its own wavevectors."]}, "run_times": {"this_property": ["r²SCAN relaxation in a fixed cell, 5 runs (10 atoms, 7×7×7 k-mesh): from 8 s (2 steps) to 14 s (5 steps) on 16 vCPUs (AMD EPYC), summing to 55 s.", "r²SCAN DFPT Γ-point phonons with their ground state, 3 runs (10 atoms, 5×5×5 k-mesh): 10 to 29 s each on 16 vCPUs, summing to 58 s.", "Together these used 30 vCPU-minutes."]}}